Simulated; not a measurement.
{"step": "cyclo[C(CH3)N(CH3)SiHN(CH3)]* → cyclo[C(CH3)N(CH3)SiN(CH3)]* + H*", "face": "Ir(111)", "about": "Part of a network of reactions for the thermal atomic layer deposition of Ir on itself. The slab was cut from the crystal at rev-vdW-DF2's lattice (a = 3.859 Å), and is 11.1 Å thick, with its lowest 67% of atoms held. In rev-vdW-DF2's tests of this slab with Cl, CO and an adatom, a finer k-mesh than the energies' moved an energy of adsorption by up to 0.02 eV (1.0%), a wider cell (where the site was the same) by 0.05 eV (2.3%), and more held layers by 0.06 eV (2.9%), where the percentages are of those energies' mean size.", "method": "Plane-wave PAW DFT in our DFT code. rev-vdW-DF2 made the structures and vibrations, from starts that learned potentials proposed, and r²SCAN+rVV10, optB88-vdW and RPBE are single points on those structures. optB88-vdW is close kin to rev-vdW-DF2, so their agreement shows little, and RPBE has no dispersion, so it binds large fragments too weakly. A star marks what is adsorbed. Each fragment is alone in its cell on a clean face, where a film that grows is crowded and rough. Energies are electronic, with no zero-point energy unless they say so. The slab is Ir96, with its lowest 64 atoms held, in a cell of 1.03 nm² by 27.5 Å, with a dipole correction. Its k-mesh is 2×2 shifted for structures and 3×3 shifted for energies, which are extrapolated from a Gaussian smearing of 0.2 eV. Each energy had a search for lower electronic states. rev-vdW-DF2's also tested for a magnet, and the other methods have spin only where it found one. Wavenumbers are with the slab held still, so by the reduced mass the stretch of a bond to one of its atoms is too low, by up to about half where that atom is much the lighter. Reactants and products are each at their lowest found, and apart, from runs that aren't among those timed here. Atoms count as bonded within 1.22 times the sum of their covalent radii plus 0.1 Å, and hollows of different stacking aren't told apart.", "search": "The learned potential PET-MAD began 18 scans and 40 guesses with the bonds half made, and refined the lowest, which it also tried at 24 other places. Another learned potential climbed from 32 copies of the lowest tops. DFT tried 2 of the lowest paths, and a lower one may exist. Moves between sites and conformers are taken to be faster than the step. One calculator jumped between all these structures, which is the likely cause of any warning on its trajectory's energy.", "known_errors": ["Against 15 barriers of small molecules on Ru, Rh, Ir and NiAl, derived from measurements (three are those of functionals that match molecular beams, one of them RPBE), the mean absolute error was 0.41 eV (46% of the mean size) in rev-vdW-DF2, 0.50 (55%) in r²SCAN+rVV10, 0.35 (39%) in optB88-vdW and 0.16 (18%) in RPBE. On average rev-vdW-DF2 put the 7 from the gas 0.56 eV (77%) too low, the 5 splittings on the surface 0.29 eV (31%) too low and the 3 recombinations 0.28 eV (22%) too high. In rev-vdW-DF2, 29 differences between them of over 0.2 eV (0.87 on average) were 58% off, and 86% had the right sign. So rev-vdW-DF2 missed our pass mark (0.2 eV and 25%, with differences under 50% off and 85% right in sign). RPBE met it. Trends between faces are barely tested. No measured case had a halogen, a precursor or a large ligand, or was on Mo or a silicide.", "A random 162 steps were searched again on PET-MAD alone, about three times as hard and from another seed. In rev-vdW-DF2 its top was over 0.1 eV lower (about 14% of a typical barrier) in 24, and that much higher in 11. Only 10 of the lower ones were converged saddles that lead to the products, and those were at most 0.5 eV lower.", "As a test of the program alone, VASP made r²SCAN+rVV10 single points on the same structures for 1099 steps of smaller fragments without spin. Its barriers differed from our DFT code's by a mean 0.004 eV (0.6% of their mean size), and by at most 0.03."], "outcome": "The top is a saddle that was converged on DFT's forces, with a negative curvature along its mode. DFT relaxations from its two sides gave the structures before and after it. Those could stop at 0.05 eV/Å, so either may be a shelf and no true minimum.", "top_above_the_reactants_eV": {"rev-vdW-DF2": 1.1, "r²SCAN+rVV10": 1.18, "optB88-vdW": 1.16, "RPBE": 1.17, "range": "0.08 eV, 7% of their mean size (0.08 eV without RPBE)"}, "reaction_energy_eV": {"rev-vdW-DF2": 0.22, "r²SCAN+rVV10": 0.23, "optB88-vdW": 0.3, "RPBE": 0.31, "range": "0.09 eV, 34% of their mean size (0.08 eV without RPBE)", "signs": "agree"}, "rates": {"about": "By transition-state theory, at kT/h over the highest in free energy of the top and the two sides, with no tunnelling, diffusion or count of equivalent paths. Where two fragments meet, a constant is per site, and is to be multiplied by both coverages. The adsorbate's atoms vibrate harmonically on a rigid slab, with imaginary modes and those under 50 cm⁻¹ raised to that, which understates the entropy of what is loosely bound.", "°C": [200, 300, 400], "forward": {"rev-vdW-DF2_zero_point_change_to_the_top_eV": -0.09, "rev-vdW-DF2_prefactor_over_the_top_at_300_°C_per_s": "1.2e+13", "log10_rate_constant_per_s": {"rev-vdW-DF2": [2.3, 4.2, 5.6], "r²SCAN+rVV10": [1.3, 3.4, 4.9], "optB88-vdW": [1.6, 3.6, 5.1], "RPBE": [1.5, 3.6, 5.1], "range": [1.0, 0.8, 0.7], "range_without_RPBE": [1.0, 0.8, 0.7]}}, "backward": {"rev-vdW-DF2_zero_point_change_to_the_top_eV": -0.04, "rev-vdW-DF2_prefactor_over_the_top_at_300_°C_per_s": "4.2e+12", "log10_rate_constant_per_s": {"rev-vdW-DF2": [3.8, 5.3, 6.4], "r²SCAN+rVV10": [2.9, 4.6, 5.8], "optB88-vdW": [3.9, 5.4, 6.5], "RPBE": [4.0, 5.5, 6.6], "range": [1.1, 0.9, 0.8], "range_without_RPBE": [1.0, 0.8, 0.7]}}}, "in_rev-vdW-DF2": {"apart": {"cyclo[C(CH3)N(CH3)SiHN(CH3)]*": "C to 1 Ir; N to 1 Ir (×2); Si to 3 Ir", "cyclo[C(CH3)N(CH3)SiN(CH3)]*": "C to 1 Ir; N to 1 Ir (×2); Si to 3 Ir", "H*": "H to 1 Ir"}, "along_the_path": {"before": {"eV_against_the_top_on_the_structures_mesh": -1.03, "parting_Si11–H12_Å": 1.5, "bonded": "C to 1 Ir; N to 1 Ir (×2); Si to 3 Ir"}, "top": {"eV_against_the_top_on_the_structures_mesh": 0.0, "parting_Si11–H12_Å": 1.62, "bonded": "C to 1 Ir; N to 1 Ir (×2); Si to 2 Ir"}, "after": {"eV_against_the_top_on_the_structures_mesh": -0.81, "parting_Si11–H12_Å": 3.15, "bonded": "C to 1 Ir; N to 1 Ir (×2); Si to 3 Ir; H to 1 Ir"}}, "at_the_top": {"bonds_to_the_slab_Å": {"C5–Ir(s)": [2.19], "N6–Ir(s)": [2.12], "Si11–Ir(s)": [2.33, 2.49], "N13–Ir(s)": [2.09]}, "own_bonds_Å": {"C1–C5": 1.51, "C5–N6": 1.49, "N6–C7": 1.46, "N6–Si11": 1.86, "Si11–H12": 1.62, "C5–N13": 1.5, "Si11–N13": 2.05, "N13–C14": 1.47}, "bader_charge_e": 0.41, "bader_charges_e": {"C1": 0.03, "C5": 0.44, "N6": -1.23, "C7": 0.32, "Si11": 1.9, "N13": -1.11, "C14": 0.32}, "work_function_eV": {"clean": 5.75, "with_it": 4.23}, "d_band_centre_of_the_bonded_atoms_when_clean_eV": -2.13, "largest_move_of_a_slab_atom_Å": 0.21, "wavenumbers_cm-1": "734i 106 123 136 180 200 231 256 270 287 303 307 331 340 363 405 471 521 591 651 713 747 798 1011 1019 1076 1084 1091 1118 1124 1148 1189 1347 1379 1387 1403 1409 1419 1424 1433 1443 1508 2869 2908 2914 2959 2975 3008 3009 3012 3039", "structure_Å": "C1 0.00 0.00 3.29; H2 -0.77 0.78 3.23; H3 -0.09 -0.52 4.26; H4 0.98 0.49 3.24; C5 -0.14 -0.95 2.12; N6 -1.39 -1.76 2.10; C7 -2.56 -1.33 2.87; H8 -2.30 -1.29 3.94; H9 -2.90 -0.34 2.53; H10 -3.37 -2.05 2.71; Si11 -0.69 -3.48 1.94; H12 -2.09 -4.26 2.22; N13 0.81 -2.10 2.08; C14 1.92 -2.14 3.03; H15 2.47 -3.09 2.88; H16 2.63 -1.31 2.86; H17 1.55 -2.10 4.07; Ir(s) -0.07 0.10 0.20; Ir(s) -1.55 -2.14 0.02; Ir(s) -0.03 -4.64 0.04; Ir(s) 1.31 -2.24 0.05"}}, "run_times": ["a search for a fragment's poses with the learned potential PET-MAD (113 atoms): 1,233 s on 16 vCPUs (Intel Xeon).", "a search for a step's saddles with the learned potential PET-MAD (113 atoms): 1,453 s on 16 vCPUs (AMD EPYC).", "rev-vdW-DF2 search for a saddle and its ends in our DFT code, with the learned potential PET-MAD choosing the steps (113 atoms): 1,292 s on 16 vCPUs (Intel Xeon).", "rev-vdW-DF2 relaxation of a slab in our DFT code (96 atoms): 58 s on 16 vCPUs (AMD EPYC).", "rev-vdW-DF2 single point on a slab in our DFT code, with a search for lower electronic states, 3 runs (96 to 113 atoms): 30 to 540 s each on 16 vCPUs (AMD EPYC).", "r²SCAN+rVV10 single point on a slab in our DFT code, with a search for lower electronic states, 2 runs (96 to 113 atoms): 206 to 240 s each on 16 vCPUs (AMD EPYC).", "optB88-vdW single point on a slab in our DFT code, with a search for lower electronic states, 2 runs (96 to 113 atoms): 52 to 105 s each on 16 vCPUs (AMD EPYC, Intel Xeon).", "RPBE single point on a slab in our DFT code, with a search for lower electronic states, 2 runs (96 to 113 atoms): 39 to 167 s each on 16 vCPUs (AMD EPYC, Intel Xeon).", "searches for saddles and their ends with a learned potential, and not DFT (113 atoms): 13 s on one shared H100.", "rev-vdW-DF2 force constants of an adsorbate by finite differences in our DFT code, 3 runs (113 atoms): 832 to 946 s each on 16 vCPUs (AMD EPYC)."]}